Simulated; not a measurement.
{"formula": "GdPd", "space_group": "Cmcm", "property": "relaxed structure and ground state", "method": {"name": "PBE+D3", "program": "dft", "in_general": "The crystal is relaxed with density functional theory in a plane-wave PAW code, using PBE+D3, with spin. That is PBE, a GGA functional, with the D3(BJ) correction for dispersion forces. DFT starts from a learned potential's guess (PET-MAD or PET-OMat) where that lies near the starting structure, and from the starting structure too where the guess goes far. A few collinear magnetic orders are tried wherever a moment survives, and the relaxation keeps the starting symmetry unless such an order lowers it. All this is at 0 K, for perfectly ordered crystals, without zero-point energy, spin–orbit coupling or a Hubbard U."}, "structure": {"cell": {"a": 3.705, "b": 10.562, "c": 4.532}, "sites": [["Gd", "4c", 0, 0.1383, 0.25], ["Pd", "4c", 0, 0.4131, 0.25]], "relaxed_in": "PBE+D3", "starting_structure": "a measured one from the Crystallography Open Database", "before_relaxation": {"space_group": "Cmcm", "cell": {"a": 3.736, "b": 10.55, "c": 4.548}, "sites": [["Gd", "4c", 0, 0.14, 0.25], ["Pd", "4c", 0, 0.415, 0.25]]}}, "values": {"volume_Å3_per_atom": 22.17, "density_g_per_cm3": 9.88, "formation_energy_eV_per_atom": -0.844, "band_gap_eV": 0.0, "magnetic_order": "antiferromagnetic", "net_spin_moment_μB_per_formula_unit": 0.0, "largest_atomic_spin_moment_μB": 6.97}, "measured": ["Measured at an unlisted temperature: a = 3.736 Å, b = 10.550 Å and c = 4.548 Å (Comptes Rendus Hebdomadaires des Seances de l'Academie des Sciences, Serie B 266, 1483, 1968; COD 1522695). The relaxed volume is 1.1% smaller. In the measured cell, the relaxed fractional coordinates put every atom within 0.02 Å of its measured place."], "notes_on_the_results": {"notes": ["Relaxed GdPd: space group Cmcm, 4 atoms in the primitive cell, 22.17 Å³ per atom, 9.88 g/cm³", "Neighbours: Gd has 7 Pd (1 at 2.90, 4 at 2.98 and 2 at 3.01 Å) and 8 Gd (4 at 3.70 and 4 at 3.76 Å). Pd has 7 Gd (1 at 2.90, 4 at 2.98 and 2 at 3.01 Å) and 2 Pd at 2.92 Å.", "Formation energy: −0.844 eV per atom, from hcp Gd (space group P6_3/mmc, antiferromagnetic in PBE+D3, unlike the real metal) and fcc Pd (space group Fm-3m).", "Magnetism: antiferromagnetic, with no net moment. Spins are opposed in all of the Gd–Gd pairs at 3.70 Å and in half at 3.76 Å. The spins form (110) layers 1.0 to 2.5 Å apart, two up and two down. The moments within atomic spheres, whose radii are about 0.4 of each atom's shortest bond and so grow with it, are Gd ±6.97 μB.", "This is the lowest state found from nine collinear starts. On the structure relaxed from parallel spins, rougher runs with fewer k-points give the states these energies in meV per Gd, by the share of Gd–Gd pairs that are opposed: this order (all at 3.70 Å and half at 5.60 Å), −7.6; 3/4 at 3.70 Å and half at 5.60 Å, −5.7; 1/4 at 3.70 Å and all at 5.60 Å, −3.4; 1/4 at 3.70 Å and none at 5.60 Å, −2.0; parallel, 0. With the full k-points, and relaxed only where that promised a gain, this state lies 5.2 meV per Gd below parallel spins. This order promised next to none, so its structure is the one to which the parallel start relaxed. The list leaves out further states, from −0.4 up.", "Band gap (PBE+D3): none, so it is a metal. The density of states at the Fermi level, averaged over about 0.1 eV, is 0.73 per eV per atom."]}, "run_times": {"this_calculation": ["PBE+D3 single point, 10 runs (spin-polarised): from 4 s (4 atoms, 120 k-points) to 16 s (8 atoms, 192 k-points, light settings) on 4 vCPUs (AMD EPYC), summing to 1.7 min.", "PBE+D3 single point, 2 runs (8 atoms, spin-polarised): 7 s (192 k-points, light settings) and 20 s (1,280 k-points) on 16 vCPUs (AMD EPYC).", "PBE+D3 relaxation (4 atoms, 420 k-points, spin-polarised, 6 steps): 12 s on 4 vCPUs (AMD EPYC).", "PBE+D3 relaxation, 2 runs (4 atoms, spin-polarised): 15 s (2,700 k-points, 5 steps) and 21 s (2,560 k-points, 6 steps) on 16 vCPUs (AMD EPYC).", "PBE+D3 single point with band energies (8 atoms, 1,280 k-points, bands at 378 k-points, spin-polarised): 28 s on 16 vCPUs (AMD EPYC).", "s-dftd3, D3 dispersion energies at several volumes (4 atoms): 1 s on 4 vCPUs (AMD EPYC).", "Together these used 32 vCPU-minutes."]}}